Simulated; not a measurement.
{"formula": "SrCoF4", "space_group": "P2_1", "property": "altermagnetism and spin splitting", "method": {"name": "r²SCAN+U (U = 2.3 eV on Co)", "program": "dft", "known_error": "Its classing of a given order agreed with a second analysis for all 137 antiferromagnets in our tests, so it is as sure as the calculated order and structure."}, "notes": ["The remaining notes are on the crystal's structure and ground state.", "In our tests on five chlorides and bromides, the gap in r²SCAN with a U was up to 1.5 eV too narrow. We have tested no fluoride, whose gap may be several eV too narrow.", "r²SCAN+U can choose the wrong magnetic order, or give one to a crystal that really has none.", "With a U, an order of the d orbitals can distort a crystal far more than it really does."], "structure": {"cell": {"a": 4.036, "b": 5.639, "c": 7.531, "beta": 104.96}, "sites": [["Sr", "2a", 0.1596, 0, 0.3177], ["Co", "2a", 0.4114, 0.0566, 0.8269], ["F", "2a", 0.0881, 0.5776, 0.1734], ["F", "2a", 0.2921, 0.255, 0.5904], ["F", "2a", 0.335, 0.7638, 0.6696], ["F", "2a", 0.4681, 0.4007, 0.9251]], "relaxed_in": "r²SCAN+U (U = 2.3 eV on Co)", "starting_structure": "a calculated one from the Open Quantum Materials Database"}, "values": {"is_altermagnet": false, "largest_spin_moment_within_a_sphere_μB": 2.62, "best_other_order_less_best_altermagnet_meV_per_magnetic_atom": -16}, "ground_state": {"method": "r²SCAN+U", "program": "dft", "energy_above_hull_meV_per_atom": 28, "magnetic_order": "antiferromagnetic"}, "notes_on_the_results": {"notes": ["In the calculated order, spins are opposed in all of the Co–Co pairs at 3.78 Å and in all at 4.04 Å. The real crystal's pattern can be another.", "It isn't an altermagnet, since a translation takes one spin's atoms to the other's, which makes the two spins' bands the same at every k-point. Of the orders that were searched, the best altermagnet lies 16 meV per Co higher. That compares the best order of each sort on the structure and k-points of the search's rougher runs, and so leaves out what each gains by relaxing.", "The remaining notes are on the crystal's structure and ground state.", "The crystal's relaxation began in space group Cmc2_1 with 12 atoms in the primitive cell, and didn't keep that symmetry."]}}